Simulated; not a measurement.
{"formula": "Na2PtO3", "space_group": "Fddd", "property": "refractive index and optical absorption", "method": {"name": "r²SCAN by independent particles, moved to HSE06's gap, without excitons, local fields, phonons or spin–orbit coupling", "program": "dft", "known_error": "In our tests on 54 crystals with direct gaps over 1.2 eV, it missed the refractive index measured below the gap by 3% on average, while Abbe numbers were about a quarter too high, and absorption near the edge was often only half the measured."}, "notes": ["If p, d or f levels of Pt form a band edge, spin–orbit coupling mixes them, which can brighten a weak or forbidden transition, though not one that parity forbids, and can shrink the spread between polarisations.", "If this gap lies between the filled and the empty d levels of Pt, excitations within that shell can absorb light far below it.", "The onsets share the error of HSE06's gap. We have no test on such crystals, and in our tests on nine compounds of Pd, Pt or Ir without moments, none an oxide, fluoride or chloride, HSE06 missed the measured gap by 0.3 eV on average, either way.", "Coordinates of k are in the reciprocal axes of the conventional cell.", "The remaining notes are on the crystal's structure and ground state.", "In our tests on compounds of Rh, Ir, Pd, Pt or Au with oxygen or a halogen, the gap in r²SCAN was typically 30 to 50% narrower than HSE06's, which may itself be too wide."], "caution": "Some of these results are doubtful; see the notes after them.", "values": {"refractive_index_at_long_wavelengths": 2.19, "electronic_permittivity": 4.77, "refractive_index_at_589_nm": 2.28, "refractive_index_at_589_nm_by_polarisation": {"along a": 2.2, "along b": 2.29, "along c": 2.36}, "birefringence_at_long_wavelengths": 0.136, "birefringence_at_589_nm": 0.16, "abbe_number": 16, "onset_of_direct_absorption_at_1_per_μm_eV": 3.37, "onset_above_band_gap_eV": 0.09, "onset_of_direct_absorption_at_10_per_μm_eV": 3.6, "direct_absorption_at_589_nm_per_μm": 0, "efficiency_of_an_ideal_solar_cell_0.5_μm_thick_by_direct_absorption_percent": 1.8}, "structure": {"origin_choice": 2, "cell": {"a": 6.37, "b": 8.932, "c": 18.749}, "sites": [["Na", "16g", 0.125, 0.125, 0.0455], ["Na", "16g", 0.125, 0.125, 0.3692], ["Pt", "16g", 0.125, 0.125, 0.5414], ["O", "16e", 0.4154, 0.125, 0.125], ["O", "32h", 0.1018, 0.355, 0.7144]], "relaxed_in": "r²SCAN", "starting_structure": "a measured one from the Crystallography Open Database"}, "ground_state": {"method": "r²SCAN", "program": "dft", "energy_above_hull_meV_per_atom": 0, "magnetic_order": "none"}, "notes_on_the_results": {"notes": ["Every transition is moved up by 1.29 eV, which makes the least direct gap 3.35 eV, as in HSE06. The band gap in HSE06 is 3.28 eV, and without phonons nothing is absorbed between the two.", "The transition across r²SCAN's least direct gap, at a point near k = (0.7, 0, 0), is weak: its Kane energy 2|p|²/m is 0.22 eV, as a mean over polarisations (0.66 along a, 0.00 along b and 0.00 along c). The first transition at that point whose mean Kane energy is 1 eV or more lies 2.75 eV higher.", "Some polarisation reaches 1 per μm at 3.35 eV, and at 3.53 eV all of them do, a spread of 0.18 eV. By axis, it is first reached at 3.35 eV along a, 3.53 eV along b and 3.41 eV along c.", "Up to 10 eV, the mean ε₂, smoothed, has peaks of 2.6 at 4.1 eV and 12 at 6.6 eV.", "Spin–orbit coupling, which is left out, narrows the least direct gap by 0.05 eV, and may move the onsets by as much."]}, "run_times": {"this_property": ["HSE06 single point with band energies (24 atoms, 48 k-points, bands at 4 k-points): 47 s on 16 vCPUs (AMD EPYC).", "r²SCAN single point with independent-particle optics, 2 runs (24 atoms, 75 k-points): 24 s (1 k-point for the optics, 53 empty bands) and 7.5 min (83 empty bands) on 4 vCPUs (AMD EPYC).", "Together these used 44 vCPU-minutes."]}}